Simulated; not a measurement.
{"formula": "Sc7Zr3", "space_group": "C2/m", "property": "relaxed structure and formation energy", "method": {"name": "r²SCAN", "program": "dft", "known_error": "On alloys and other crystals with few anions or none in our tests, it missed measured formation enthalpies by 0.05 eV per atom and volumes by 1.5% on average. Its competing phases and elements may have used any of our builds. Put on one zero, their energies agreed within 0.13 meV per atom in nine of ten, but about one magnetic run in fifty ended in another state."}, "notes": ["A learned potential took the relaxation's first steps, and DFT finished it. No distortion of lower symmetry was looked for, except any that an order of spins or orbitals brings, so the crystal may be unstable against one.", "The hull is built from a list of measured and predicted phases of these elements, in the same method. Most of those were relaxed by a learned potential and then loosely by DFT, which in a few left the potential's cell as it was.", "In our tests the cohesive energies of 22 transition metals missed by 0.4 eV per atom on average, and a compound carries its elements' errors in proportion.", "The states at the Fermi level are averaged over about 0.1 eV.", "A label such as Sc1 counts that element's sites, in the structure's order.", "The formation energy is relative to hcp Sc (ferromagnetic in r²SCAN, unlike the real metal; the moments lower that metal by about 40 meV per Sc atom) and ω-Zr (lower in r²SCAN than its usual form).", "Our list of phases has no other structure of this formula, so none was compared."], "caution": "Some of these results are doubtful; see the notes after them.", "structure": {"cell": {"a": 16.599, "b": 4.558, "c": 6.527, "beta": 101.74}, "sites": [["Sc", "2a", 0, 0, 0], ["Sc", "4i", 0.1985, 0, 0.6069], ["Sc", "4i", 0.3987, 0, 0.1999], ["Sc", "4i", 0.4004, 0, 0.6971], ["Zr", "2c", 0, 0, 0.5], ["Zr", "4i", 0.2036, 0, 0.0917]], "relaxed_in": "r²SCAN", "before_relaxation": {"source": "a calculated one from the Alexandria database", "space_group": "C2/m", "cell": {"a": 16.463, "b": 4.537, "c": 6.488, "beta": 101.58}, "sites": [["Sc", "2a", 0, 0, 0], ["Sc", "4i", 0.1988, 0, 0.6057], ["Sc", "4i", 0.3993, 0, 0.2005], ["Sc", "4i", 0.4005, 0, 0.6982], ["Zr", "2c", 0, 0, 0.5], ["Zr", "4i", 0.2031, 0, 0.0928]]}}, "values": {"formation_energy_eV_per_atom": 0.067, "energy_above_hull_meV_per_atom": 74, "cohesive_energy_eV_per_atom": 4.46, "band_gap_eV": 0.0, "states_at_fermi_level_per_eV_per_atom": 1.16, "unenhanced_sommerfeld_coefficient_mJ_per_K2_per_mol_of_atoms": 2.73, "density_g_per_cm3": 4.04, "volume_Å3_per_atom": 24.18, "magnetic_order": "antiferromagnetic", "kind_of_order_is_decided_in_this_method": false, "net_moment_μB_per_formula_unit": 0.0, "dimensions_of_bonding": 3, "is_polar": false, "nearest_neighbours_Å": {"Zr–Zr": 3.12, "Sc–Zr": 3.15, "Sc–Sc": 3.2}, "neighbours": {"Sc1": "8 Sc (4 at 3.24 and 4 at 3.26 Å) and 4 Zr (2 at 3.26 and 2 at 3.31 Å) [cuboctahedron]", "Sc2": "5 Zr (1 at 3.15, 3 at 3.23 and 1 at 3.38 Å) and 7 Sc at 3.20 to 3.32 Å [cuboctahedron]", "Sc3": "5 Zr (1 at 3.17, 2 at 3.22 and 2 at 3.24 Å) and 7 Sc at 3.20 to 3.29 Å [cuboctahedron]", "Sc4": "4 Zr (2 at 3.23 and 2 at 3.32 Å) and 8 Sc at 3.24 to 3.29 Å [cuboctahedron]", "Zr1": "12 Sc (6 at 3.23, 4 at 3.24 and 2 at 3.26 Å) [cuboctahedron]", "Zr2": "2 Zr at 3.12 Å and 10 Sc at 3.15 to 3.38 Å [cuboctahedron]"}, "lowest_mixture_of_other_formulas": [{"formula": "Sc", "share_of_atoms": 0.662}, {"formula": "ScZr8", "space_group": "P6/mmm", "share_of_atoms": 0.338, "formation_energy_eV_per_atom": -0.02, "structure_is_by_analogy": true}], "energy_above_that_mixture_meV_per_atom": 74}, "notes_on_the_results": {"notes": ["The relaxed crystal is itself among the listed phases, one from Alexandria.", "The magnetic order is undecided, since the lowest states are too close to rank with confidence. DFT often gives a metal weak moments that the real one lacks, so this one's may not be real."]}, "run_times": {"relaxation_and_ground_state": ["The learned potential PET-MAD, first guess at the structure, which DFT may not use (10 atoms): 12 s on 4 vCPUs (AMD EPYC).", "r²SCAN single point, 3 runs (10 atoms): from 16 s (162 k-points, light settings) to 40 s (48 k-points, spin-polarised) on 4 vCPUs (AMD EPYC), summing to 72 s.", "r²SCAN single point, 14 runs: from 11 s (10 atoms, 162 k-points, spin-polarised, light settings) to 96 s (10 atoms, 405 k-points, spin-polarised) on 16 vCPUs (AMD EPYC), summing to 6.0 min.", "r²SCAN relaxation (10 atoms, 196 k-points, 6 steps): 10 s on 16 vCPUs (AMD EPYC).", "r²SCAN single point with band energies (10 atoms, 405 k-points, bands at 254 k-points, spin-polarised): 2.1 min on 16 vCPUs (AMD EPYC).", "Together these used 2.3 vCPU-hours."]}}